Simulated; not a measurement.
{"formula": "Ca2CuRuO6", "space_group": "C2", "property": "a calculation that gave no result", "of": {"calculation": "magnetocrystalline anisotropy", "settings": {"functional": "r2SCAN", "self-consistent": false}}, "method": {"name": "magnetocrystalline anisotropy, for the crystal as relaxed in r²SCAN+U (U = 3 eV on Cu)", "program": "dft"}, "notes": ["The remaining notes are on the crystal's structure and ground state.", "The crystal's structure is within 0.1 Å of space group C2/m.", "r²SCAN+U can choose the wrong magnetic order, or give one to a crystal that really has none."], "caution": "The crystal's structure or ground state is in some doubt; see the notes after the results.", "structure": {"cell": {"a": 9.292, "b": 5.403, "c": 5.479, "beta": 125.62}, "sites": [["Ca", "4c", 0.2502, 0, 0.2639], ["Cu", "2a", 0, 0.4973, 0], ["Ru", "2b", 0, 0.9966, 0.5], ["O", "4c", 0.0549, 0.2445, 0.3131], ["O", "4c", 0.0558, 0.7503, 0.3104], ["O", "4c", 0.2453, 0.9896, 0.8424]], "relaxed_in": "r²SCAN+U (U = 3 eV on Cu)", "starting_structure": "a calculated one from the Alexandria database"}, "ground_state": {"method": "r²SCAN+U", "program": "dft", "energy_above_hull_meV_per_atom": 56, "magnetic_order": "ferrimagnetic"}, "notes_on_the_results": {"notes": ["The anisotropy is not settled, since the spins' response to spin–orbit coupling comes out unstable. An unstable response may be the method's fault, or the calculated collinear order may be no minimum.", "The remaining notes are on the crystal's structure and ground state.", "The crystal comes out as a metal with its U, which suits insulators: a U favours moments, and an order of charges or orbitals that would open a gap can be missed.", "The ground state leaves out spin–orbit coupling, which is strong on Ru, and can change or remove the moments, and with them the order and any gap."]}, "run_times": {"this_calculation": ["r²SCAN single point with force-theorem magnetic anisotropy, stopped by an error, 3 runs (10 atoms, 7×7×7 k-mesh, spin-polarised): 64 s to 1.9 min each on 16 vCPUs (AMD EPYC), summing to 4.1 min."]}}